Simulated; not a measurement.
{"material": "Ni(001) on CoSi(110) (FeSi structure)", "family": "metal films on ceramics with which they would react", "design": {"metal": "Ni(001)", "substrate": "CoSi(110)"}, "interface": "Ni(001) on CoSi(110) (FeSi structure)", "metal_structure": "fcc", "model": "A clean film on a clean face, at 0 K. It is strained to a common cell with at least six of its atoms to a layer, and never to a smaller one or a multiple of that, even where the two lattices match, so it usually meets the face at many different sites. The work of adhesion is the work to part them, or twice the metal's surface energy if that is less. The contact angle follows from it by the Young–Dupré equation.", "method": "r²SCAN+rVV10 with PAW at 450 eV, in the DFT code. The learned potential PET-MAD searched for the face's reconstruction and the film's placing, and DFT relaxed the lowest that it found, with the ceramic's lower half held and the film's outer layers rigid. There is no dipole correction. Each material's crystal and surface energy, and an insulator's band edges, were calculated once beforehand, and aren't among this design's timed runs.", "check_against_measurements": {"summary": "This method failed its check. On 45 pairs that would react, changes in the work of adhesion were 1.3 J/m² from those of liquid drops, mostly read at second hand, where 0.45 was allowed and predicting none gives 0.94. Under half of the large changes had the right sign. The drops' works were divided by 0.78, for temperature. A real drop lies on the products of its reaction, while this film lies on the unreacted crystal. The angle was not scored, and the height and any barrier are unchecked.", "properties": {}}, "warnings": ["The pair was screened for reactions by a potential with no spin, which can miss this metal's."], "caution": "Some of these results are doubtful; see the notes after them.", "work_of_adhesion_J_per_m2": 4.28, "work_to_part_J_per_m2": 4.28, "work_to_part_before_sides_relax_J_per_m2": 5.04, "work_to_part_by_PET_MAD_J_per_m2": 3.98, "given_back_as_sides_relax_J_per_m2": {"film": 0.23, "ceramic": 0.53}, "contact_angle_degrees": 62, "metal_surface_energy_J_per_m2": 2.91, "ceramic_surface_energy_mean_of_both_faces_J_per_m2": 2.45, "first_layer_above_highest_ceramic_atom_angstrom": 1.32, "first_layer_to_nearest_ceramic_atom": {"Ni–Si": {"least_angstrom": 2.13, "mean_angstrom": 2.25, "film_atoms": 9, "film_atoms_near_the_least": 9, "near_means_within_angstrom": 0.35}, "Ni–Co": {"least_angstrom": 2.42, "mean_angstrom": 2.58, "film_atoms": 9, "film_atoms_near_the_least": 8, "near_means_within_angstrom": 0.35}}, "in_the_top_angstrom_of_a_cell_of_the_bare_face": "2 Si and 1 Co", "area_angstrom2": 54.2, "film_principal_strains": [0.0307, -0.0283], "angle_as_laid_between_film_shortest_in_plane_bond_and_face_shortest_repeat_degrees": 35.3, "k_mesh": [4, 4, 1], "crystals": ["CoSi is indexed in P213, with a = 4.376 Å, as DFT relaxed it. It started from the Crystallography Open Database's entry 1010036, which PET-MAD relaxed first."], "structure_relaxed_by_PET_MAD": {"cell_angstrom": [[-6.188, 4.376, 0.0], [-6.188, -4.376, 0.0], [0.0, 0.0, 26.342]], "elements": ["Si", "Si", "Co", "Co", "Si", "Si", "Co", "Co", "Co", "Co", "Co", "Co", "Si", "Si", "Si", "Si", "Si", "Si", "Co", "Co", "Si", "Si", "Co", "Co", "Co", "Co", "Co", "Co", "Si", "Si", "Si", "Si", "Si", "Si", "Co", "Co", "Si", "Si", "Co", "Co", "Co", "Co", "Co", "Co", "Si", "Si", "Si", "Si", "Ni", "Ni", "Ni", "Ni", "Ni", "Ni", "Ni", "Ni", "Ni", "Ni", "Ni", "Ni", "Ni", "Ni", "Ni", "Ni", "Ni", "Ni", "Ni", "Ni", "Ni", "Ni", "Ni", "Ni", "Ni", "Ni", "Ni", "Ni", "Ni", "Ni", "Ni", "Ni", "Ni", "Ni", "Ni", "Ni"], "positions_angstrom": [[-9.147, -1.719, 5.5], [-2.959, -1.719, 5.5], [-2.418, 0.489, 6.094], [-8.607, 0.489, 6.094], [-6.723, -2.634, 6.042], [-6.723, 1.741, 6.042], [-6.255, -0.49, 6.728], [-6.255, 3.885, 6.728], [-4.607, 1.748, 6.892], [-4.607, -2.628, 6.892], [-8.393, -1.712, 7.656], [-8.393, 2.664, 7.656], [-10.289, -0.392, 7.426], [-4.101, -0.392, 7.426], [-1.541, 0.422, 8.167], [-7.729, 0.422, 8.167], [-6.16, -1.776, 8.536], [-6.16, 2.6, 8.536], [-5.522, 0.472, 9.136], [-5.522, -3.904, 9.136], [-3.682, 1.784, 9.112], [-3.682, -2.592, 9.112], [-9.282, -0.456, 9.768], [-3.094, -0.456, 9.768], [-7.738, -2.641, 10.033], [-7.734, 1.742, 10.018], [-5.279, 2.662, 10.667], [-5.301, -1.721, 10.643], [-7.163, -0.404, 10.662], [-0.961, -0.383, 10.677], [-4.636, 0.415, 11.276], [-10.829, 0.418, 11.257], [-9.287, -1.746, 11.714], [-3.118, -1.763, 11.64], [-2.446, 0.47, 12.209], [-8.626, 0.479, 12.194], [-6.78, -2.578, 12.292], [-6.778, 1.831, 12.17], [-6.194, -0.466, 12.776], [-6.166, 3.919, 12.847], [-4.668, 1.708, 13.137], [-4.659, -2.618, 13.05], [-8.334, -1.603, 13.786], [-8.468, 2.59, 13.73], [-10.234, -0.261, 13.863], [-4.23, -0.471, 13.947], [-1.492, 0.3, 14.256], [-6.884, 0.879, 14.348], [-10.451, 2.057, 15.512], [-12.527, 3.336, 15.385], [-14.049, 1.648, 15.881], [-15.343, -0.374, 15.792], [-14.813, 4.892, 15.55], [-16.123, 2.922, 15.693], [-17.384, 1.01, 15.604], [-11.896, 0.183, 15.446], [-19.445, 2.614, 15.704], [-8.833, 2.247, 17.386], [-10.933, 3.728, 17.374], [-12.226, 1.81, 17.349], [-13.606, -0.133, 17.434], [-12.951, 5.177, 17.312], [-14.369, 3.329, 17.408], [-15.759, 1.317, 17.46], [-16.446, 4.727, 17.365], [-17.788, 2.783, 17.391], [-10.564, 2.049, 19.108], [-12.627, 3.507, 19.108], [-14.002, 1.563, 19.108], [-15.377, -0.382, 19.108], [-14.689, 4.966, 19.108], [-16.064, 3.021, 19.108], [-17.44, 1.076, 19.108], [-11.939, 0.104, 19.108], [-19.502, 2.535, 19.108], [-8.845, 2.292, 20.842], [-10.908, 3.75, 20.842], [-12.283, 1.806, 20.842], [-13.658, -0.139, 20.842], [-12.97, 5.209, 20.842], [-14.346, 3.264, 20.842], [-15.721, 1.32, 20.842], [-16.408, 4.723, 20.842], [-17.783, 2.778, 20.842]]}, "structure_relaxed_by_DFT": {"cell_angstrom": [[-6.188, 4.376, 0.0], [-6.188, -4.376, 0.0], [0.0, 0.0, 26.342]], "elements": ["Si", "Si", "Co", "Co", "Si", "Si", "Co", "Co", "Co", "Co", "Co", "Co", "Si", "Si", "Si", "Si", "Si", "Si", "Co", "Co", "Si", "Si", "Co", "Co", "Co", "Co", "Co", "Co", "Si", "Si", "Si", "Si", "Si", "Si", "Co", "Co", "Si", "Si", "Co", "Co", "Co", "Co", "Co", "Co", "Si", "Si", "Si", "Si", "Ni", "Ni", "Ni", "Ni", "Ni", "Ni", "Ni", "Ni", "Ni", "Ni", "Ni", "Ni", "Ni", "Ni", "Ni", "Ni", "Ni", "Ni", "Ni", "Ni", "Ni", "Ni", "Ni", "Ni", "Ni", "Ni", "Ni", "Ni", "Ni", "Ni", "Ni", "Ni", "Ni", "Ni", "Ni", "Ni"], "positions_angstrom": [[-9.147, -1.719, 5.5], [-2.959, -1.719, 5.5], [-2.418, 0.489, 6.094], [-8.607, 0.489, 6.094], [-6.723, -2.634, 6.042], [-6.723, 1.741, 6.042], [-6.255, -0.49, 6.728], [-6.255, 3.885, 6.728], [-4.607, 1.748, 6.892], [-4.607, -2.628, 6.892], [-8.393, -1.712, 7.656], [-8.393, 2.664, 7.656], [-10.289, -0.392, 7.426], [-4.101, -0.392, 7.426], [-1.541, 0.422, 8.167], [-7.729, 0.422, 8.167], [-6.16, -1.776, 8.536], [-6.16, 2.6, 8.536], [-5.522, 0.472, 9.136], [-5.522, -3.904, 9.136], [-3.682, 1.784, 9.112], [-3.682, -2.592, 9.112], [-9.282, -0.456, 9.768], [-3.094, -0.456, 9.768], [-7.747, -2.644, 10.037], [-7.751, 1.741, 10.028], [-5.28, 2.665, 10.673], [-5.305, -1.722, 10.645], [-7.164, -0.4, 10.665], [-0.958, -0.387, 10.676], [-4.641, 0.416, 11.278], [-10.833, 0.412, 11.263], [-9.298, -1.739, 11.709], [-3.12, -1.754, 11.636], [-2.435, 0.484, 12.217], [-8.627, 0.488, 12.229], [-6.772, -2.589, 12.282], [-6.77, 1.82, 12.16], [-6.195, -0.478, 12.781], [-6.158, 3.905, 12.86], [-4.658, 1.704, 13.151], [-4.646, -2.616, 13.052], [-8.34, -1.602, 13.818], [-8.505, 2.596, 13.763], [-10.248, -0.237, 13.911], [-4.27, -0.46, 13.984], [-1.48, 0.291, 14.272], [-6.909, 0.869, 14.342], [-10.468, 2.056, 15.542], [-12.549, 3.369, 15.449], [-14.045, 1.639, 15.906], [-15.353, -0.357, 15.82], [-14.797, 4.926, 15.635], [-16.092, 2.946, 15.752], [-17.405, 1.041, 15.647], [-11.91, 0.156, 15.506], [-19.476, 2.591, 15.733], [-8.846, 2.264, 17.433], [-10.928, 3.735, 17.422], [-12.226, 1.814, 17.394], [-13.609, -0.137, 17.475], [-12.957, 5.188, 17.386], [-14.358, 3.317, 17.454], [-15.754, 1.321, 17.501], [-16.44, 4.73, 17.422], [-17.793, 2.786, 17.434], [-10.563, 2.051, 19.17], [-12.626, 3.51, 19.17], [-14.001, 1.565, 19.17], [-15.376, -0.38, 19.17], [-14.689, 4.968, 19.17], [-16.064, 3.024, 19.17], [-17.439, 1.079, 19.17], [-11.938, 0.106, 19.17], [-19.502, 2.537, 19.17], [-8.844, 2.294, 20.904], [-10.907, 3.753, 20.904], [-12.282, 1.808, 20.904], [-13.657, -0.137, 20.904], [-12.97, 5.211, 20.904], [-14.345, 3.267, 20.904], [-15.72, 1.322, 20.904], [-16.407, 4.725, 20.904], [-17.783, 2.78, 20.904]]}, "notes_on_the_results": {"warnings": ["Some of the ceramic's atoms have moments in the joined cell, so its bare slab was relaxed with spin too, from those moments. That lowered it by 0.20 J/m², with moments that ended at up to 0.70 μB. The work to part allows for this, though only roughly, since the two cells' moments needn't be arranged alike. The ceramic's surface energy doesn't.", "By PET-MAD's energies of known phases, these two would react, by 0.14 eV an atom. This is their contact before any new phase has grown."]}, "run_times": ["search of a film's placings with PET-MAD (84 atoms): 71 s on 16 vCPUs (AMD EPYC).", "r²SCAN+rVV10 relaxation of a slab, 6 runs (36 to 84 atoms): 97 to 812 s each on 16 vCPUs (AMD EPYC)."]}